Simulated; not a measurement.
{"formula": "K2BaPuF8", "space_group": "I-4m2", "property": "refractive index and optical absorption", "method": {"name": "r²SCAN by independent particles, moved to HSE06's gap, without excitons, local fields, phonons or spin–orbit coupling", "program": "dft", "known_error": "In our test on PbTe, whose gap spin–orbit coupling nearly closes, this method falsely made it a solar cell of 28% efficiency."}, "notes": ["Spin–orbit coupling, which is left out, splits a partly filled f shell, and may change the gap and this spectrum markedly.", "The onsets share the error of HSE06's gap. We have no test on such magnets, and in our tests on four magnetic dioxides of actinides HSE06 missed the measured gap by 0.3 eV on average.", "Coordinates of k are in the reciprocal axes of the conventional cell.", "The remaining notes are on the crystal's structure and ground state.", "A partly filled 5f shell has several states in r²SCAN, and a calculation can end in one that is up to 0.1 eV per atom above the lowest, with another gap and another ranking of the magnetic orders.", "r²SCAN puts the filled 5f levels of plutonium too high and the empty ones too low, so the real gap may be much wider than r²SCAN's, as it was by 1.5 to 2 eV in our tests of three dioxides.", "With spin–orbit coupling a gap in r²SCAN is usually too narrow, so it needn't be nearer the real one than the gap without.", "r²SCAN can choose the wrong magnetic order, or give one to a crystal that really has none."], "caution": "Some of these results are doubtful; see the notes after them.", "structure": {"cell": {"a": 5.964, "c": 11.778}, "sites": [["K", "2a", 0, 0, 0], ["K", "2c", 0, 0.5, 0.25], ["Ba", "2b", 0, 0, 0.5], ["Pu", "2d", 0, 0.5, 0.75], ["F", "16j", 0.217, 0.2792, 0.6367]], "relaxed_in": "r²SCAN", "starting_structure": "a calculated one from the Alexandria database"}, "values": {"refractive_index_at_long_wavelengths": 1.49, "electronic_permittivity": 2.22, "refractive_index_at_589_nm": 1.5, "refractive_index_at_589_nm_by_polarisation": {"across c": 1.5, "along c": 1.51}, "birefringence_at_long_wavelengths": 0.009, "birefringence_at_589_nm": 0.009, "abbe_number": 74, "onset_of_direct_absorption_at_1_per_μm_eV": 6.07, "onset_above_band_gap_eV": 2.14, "onset_of_direct_absorption_at_10_per_μm_eV": 6.17, "direct_absorption_at_589_nm_per_μm": 0, "efficiency_of_an_ideal_solar_cell_0.5_μm_thick_by_direct_absorption_percent": 0.0}, "ground_state": {"method": "r²SCAN", "program": "dft", "energy_above_hull_meV_per_atom": 6, "magnetic_order": "ferromagnetic", "kind_of_order_is_decided_in_this_method": false}, "notes_on_the_results": {"notes": ["Spin–orbit coupling takes much of r²SCAN's gap, so this spectrum, which lacks it, may be far from the real one.", "Every transition is moved up by 2.29 eV, which makes the least direct gap 3.95 eV, as in HSE06. The band gap in HSE06 is 3.92 eV, and without phonons nothing is absorbed between the two.", "The transition across r²SCAN's least direct gap, at a point near k = (0.37, 0, 0), is forbidden or nearly so: its Kane energy 2|p|²/m is under 0.01 eV. No transition at that point up to 3.0 eV higher has a mean Kane energy of 1 eV.", "Direct absorption that is under 1 per μm, but can still matter in a thick piece, begins at the least direct gap of 3.95 eV.", "The polarisations' onsets lie close together: their spread, from where one reaches 1 per μm to where all do, is 0.01 eV.", "Up to 11 eV, the mean ε₂, smoothed by 0.1 eV, has 5 peaks, of which the lowest in energy and the most prominent are 0.53 at 6.4 eV, 0.45 at 7.5 eV, 1.4 at 8.7 eV and 1.2 at 9.9 eV.", "The shift exceeds the gap that it corrects, so the strength of the absorption near the edge is uncertain. Where that absorption is strong, the index is uncertain too, even at long wavelengths. In a magnet one shift for all transitions is crude, and those within an ion's own shell, which colour many such crystals, are missing. With Pu, spin–orbit coupling could lower the edge by anything from almost nothing to about 1.2 eV, and no value from this spectrum is corrected for that. If p, d or f levels of Pu form a band edge, spin–orbit coupling mixes them, which can brighten a weak or forbidden transition, though not one that parity forbids. r²SCAN misplaces the f levels of Pu, so the transitions from or to them are unreliable.", "The remaining notes are on the crystal's structure and ground state.", "The ground state's moments on plutonium are the spins alone, without the orbital moments that spin–orbit coupling brings. The real moments on plutonium, and their order, may be quite different, or they may vanish.", "The magnetic order is undecided, since the lowest states are too close to rank with confidence."]}, "run_times": {"this_property": ["HSE06 single point with band energies, 2 runs (12 atoms, 32 k-points, bands at 3 k-points, spin-polarised): 87 to 91 s each on 16 vCPUs (Intel Xeon).", "PBEsol+U single point, 2 runs (12 atoms, 16 k-points, spin-polarised): 15 to 17 s each on 4 vCPUs (Intel Xeon).", "PBEsol+U search for the lowest filling of the orbitals (12 atoms, 16 k-points, spin-polarised, light settings): 53 s on 4 vCPUs (Intel Xeon).", "r²SCAN single point with independent-particle optics, 2 runs (12 atoms, 200 k-points, spin-polarised): 2.5 min (1 k-point for the optics, 36 empty bands) and 19 min (60 empty bands, k·p interpolation between the k-points) on 4 vCPUs (Intel Xeon).", "Together these used 2.3 vCPU-hours."]}}